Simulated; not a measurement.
{"formula": "Na6(AsF6)F6", "space_group": "P-1", "property": "band gap", "method": {"name": "HSE06, without phonons or spin–orbit coupling", "program": "dft", "known_error": "We have no test on such magnets, and in our tests on 44 magnetic insulators of 3d metals HSE06 missed the measured gap by 0.7 eV on average."}, "notes": ["Coordinates of k are in the reciprocal axes of the conventional cell.", "The remaining notes are on the crystal's structure and ground state.", "r²SCAN can choose the wrong magnetic order, or give one to a crystal that really has none."], "caution": "The crystal's structure or ground state is in some doubt; see the notes after the results.", "structure": {"cell": {"a": 6.176, "b": 6.196, "c": 6.939, "alpha": 96.78, "beta": 105.62, "gamma": 90.15}, "sites": [["Na", "2i", 0.2543, 0.5304, 0.3523], ["Na", "2i", 0.349, 0.1075, 0.6128], ["Na", "2i", 0.3621, 0.6532, 0.8481], ["As", "1a", 0, 0, 0], ["F", "2i", 0.0147, 0.2776, 0.0848], ["F", "2i", 0.1069, 0.4136, 0.5974], ["F", "2i", 0.1163, 0.9464, 0.2465], ["F", "2i", 0.2649, 0.0193, 0.9586], ["F", "2i", 0.455, 0.6424, 0.1688], ["F", "2i", 0.4733, 0.7675, 0.5991]], "relaxed_in": "r²SCAN", "starting_structure": "a calculated one from the Alexandria database"}, "values": {"band_gap_eV": 2.46, "gap_type": "direct", "valence_top_at": "zone-boundary point k = (0, 0.5, −0.5)", "conduction_bottom_at": "zone-boundary point k = (0, 0.5, −0.5)", "least_direct_gap_eV": 2.46, "sizes_of_the_largest_moments_within_atomic_spheres_μB": {"F": 0.48}}, "ground_state": {"method": "r²SCAN", "program": "dft", "energy_above_hull_meV_per_atom": 57, "band_gap_eV": 0.95, "magnetic_order": "ferromagnetic", "kind_of_order_is_decided_in_this_method": false}, "notes_on_the_results": {"notes": ["Both edges belong to the minority spin.", "The conduction bands are as low at the zone-boundary point k = (0, 0, 0.5), to within 0.01 eV.", "The remaining notes are on the crystal's structure and ground state.", "The crystal's relaxation moved far from the starting structure.", "The crystal's relaxation began in space group R-3 with 19 atoms in the primitive cell, and didn't keep that symmetry."]}, "run_times": {"this_property": ["HSE06 single point with band energies (19 atoms, 36 k-points, bands at 8 k-points, spin-polarised): 48 s on 16 vCPUs (Intel Xeon)."]}}